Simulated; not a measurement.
{"formula": "BaMg2Ru2O7", "space_group": "I4/mmm", "property": "relaxed structure and formation energy", "method": {"name": "r²SCAN", "program": "dft", "known_error": "On oxides and halides in our tests, it missed measured formation enthalpies by 0.07 eV per atom and volumes by 1% on average. Its competing phases and elements may have used any of our builds. Put on one zero, their energies agreed within 0.13 meV per atom in nine of ten, but about one magnetic run in fifty ended in another state."}, "notes": ["A learned potential took the relaxation's first steps, and DFT finished it. No distortion of lower symmetry was looked for, except any that an order of spins or orbitals brings, so the crystal may be unstable against one.", "The hull is built from a list of measured and predicted phases of these elements, in the same method. Most of those were relaxed by a learned potential and then loosely by DFT, which in a few left the potential's cell as it was.", "In our tests the cohesive energies of 22 transition metals missed by 0.4 eV per atom on average, and a compound carries its elements' errors in proportion.", "The states at the Fermi level are averaged over about 0.1 eV.", "A label such as O1 counts that element's sites, in the structure's order.", "The formation energy is relative to bcc Ba, hcp Mg, hcp Ru and O₂ molecules.", "Our list of phases has no other structure of this formula, so none was compared.", "Without a U, r²SCAN can turn an insulating oxide or halide with moments into a metal.", "The calculation leaves out spin–orbit coupling, which is strong on Ru, and can change or remove the moments, and with them the order and any gap.", "r²SCAN can give a metal moments that are too large, or that the real one lacks, and can choose the wrong order."], "caution": "Some of these results are doubtful; see the notes after them.", "structure": {"cell": {"a": 4.04, "c": 16.833}, "sites": [["Ba", "2a", 0, 0, 0], ["Mg", "4d", 0, 0.5, 0.25], ["Ru", "4e", 0, 0, 0.3845], ["O", "2b", 0, 0, 0.5], ["O", "4e", 0, 0, 0.2654], ["O", "8g", 0, 0.5, 0.1229]], "relaxed_in": "r²SCAN", "before_relaxation": {"source": "a calculated one from the Alexandria database", "space_group": "I4/mmm", "cell": {"a": 4.091, "c": 17.082}, "sites": [["Ba", "2a", 0, 0, 0], ["Mg", "4d", 0, 0.5, 0.25], ["Ru", "4e", 0, 0, 0.3848], ["O", "2b", 0, 0, 0.5], ["O", "4e", 0, 0, 0.2659], ["O", "8g", 0, 0.5, 0.1237]]}}, "values": {"formation_energy_eV_per_atom": -2.081, "energy_above_hull_meV_per_atom": 68, "cohesive_energy_eV_per_atom": 5.24, "band_gap_eV": 0.0, "states_at_fermi_level_per_eV_per_atom": 0.15, "unenhanced_sommerfeld_coefficient_mJ_per_K2_per_mol_of_atoms": 0.36, "density_g_per_cm3": 6.05, "volume_Å3_per_atom": 11.45, "magnetic_order": "antiferromagnetic", "kind_of_order_is_decided_in_this_method": false, "net_moment_μB_per_formula_unit": 0.0, "dimensions_of_bonding": 3, "is_polar": false, "nearest_neighbours_Å": {"Ru–O": 1.94, "Mg–O": 2.04, "Ba–O": 2.86}, "neighbours": {"Ba": "12 O (4 at 2.86 and 8 at 2.89 Å) [BaO₁₂ cuboctahedron]", "Mg": "6 O (4 at 2.04 and 2 at 2.14 Å) [MgO₆ octahedron, angles 83 to 97°]", "Ru": "6 O (1 at 1.94, 1 at 2.00 and 4 at 2.02 Å) [RuO₆ octahedron, angles 86 to 94°]", "O1": "2 Ru at 1.94 Å (180° apart) and 4 Ba at 2.86 Å", "O2": "1 Ru at 2.00 Å and 4 Mg at 2.04 Å", "O3": "2 Ru at 2.02 Å, 1 Mg at 2.14 Å and 2 Ba at 2.89 Å"}, "shortest_distances_of_other_pairs_Å": {"Mg–Mg": 2.86, "Mg–Ru": 3.03, "Ba–Ru": 3.46, "Ru–Ru": 3.89}, "lowest_mixture_of_other_formulas": [{"formula": "Ba3MgRu2O9", "space_group": "P6_3/mmc", "share_of_atoms": 0.417, "formation_energy_eV_per_atom": -2.339, "structure_is_from": "the Materials Project"}, {"formula": "RuO2", "space_group": "P4_2/mnm", "share_of_atoms": 0.292, "formation_energy_eV_per_atom": -1.193, "structure_is_from": "the Materials Project"}, {"formula": "MgO", "space_group": "Fm-3m", "share_of_atoms": 0.278, "formation_energy_eV_per_atom": -2.973, "structure_is_from": "the Materials Project"}, {"formula": "Ru", "share_of_atoms": 0.014}], "energy_above_that_mixture_meV_per_atom": 68}, "notes_on_the_results": {"notes": ["Through its 12 O, Ba shares faces with 4 Ba and 8 Ru, and corners with 4 Ba and 8 Mg. Through its 6 O, Mg shares edges with 4 Mg and 4 Ru, and corners with 4 Ba and 4 Mg (Mg–O–Mg 165°). Through its 6 O, Ru shares faces with 4 Ba, edges with 4 Mg, and corners with 5 Ru (Ru–O–Ru 173 to 180°).", "The magnetic order is undecided, since the lowest states are too close to rank with confidence."]}, "run_times": {"relaxation_and_ground_state": ["The learned potential PET-MAD, first guess at the structure, which DFT may not use (12 atoms): 19 s on 4 vCPUs (AMD EPYC).", "r²SCAN single point, 11 runs: from 6 s (12 atoms, 147 k-points, light settings) to 49 s (24 atoms, 64 k-points, spin-polarised, light settings) on 4 vCPUs (Intel Xeon), summing to 4.2 min.", "r²SCAN single point, 6 runs (spin-polarised): from 6 s (12 atoms, 576 k-points) to 15 s (24 atoms, 288 k-points) on 16 vCPUs (AMD EPYC), summing to 60 s.", "r²SCAN relaxation, 4 runs (spin-polarised): from 8 s (12 atoms, 243 k-points, 6 steps) to 18 s (12 atoms, 576 k-points, 5 steps) on 16 vCPUs (AMD EPYC), summing to 56 s.", "r²SCAN single point with band energies (24 atoms, 288 k-points, bands at 103 k-points, spin-polarised): 28 s on 16 vCPUs (AMD EPYC).", "Together these used 56 vCPU-minutes."]}}